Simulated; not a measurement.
{"material": "amorphous Zn₁O₀.₈₆N₀.₁ on Si", "family": "amorphous insulators on silicon, germanium and other cubic channels", "design": {"channel": "Si", "host": "Zn", "guest": null, "share": 0.5, "nitrogen": 0.1}, "what": "one periodic stack of amorphous Zn₁O₀.₈₆N₀.₁ and Si(001), with two interfaces", "formula": "Zn82N10O83Si88", "method": "A stack is periodic, with two abrupt interfaces on Si(001), and has no native oxide, interlayer, hydrogen or fixed charge. The insulator has just enough extra anions to take the electrons of the faces' cut bonds. The insulator was melted and quenched between the faces by the learned potential PET-MAD, with every mass set to 25 u, under restraints that keep the channel whole, its back bonds free of anions, the anions apart and the film unpolarised. Then r²SCAN relaxed it for up to about eight steps at one k-point, with the channel's inner planes held, and lined up the two sides by the potentials at their atoms. The insulator's edges are medians over 6 cells of the glass alone, which PET-MAD quenched and r²SCAN relaxed. They are from PBE0 with 1/ε∞ of exact exchange, in one snapshot of PET-MAD's zero-point and 300 K vibrations. The channel's edges are HSE06's at r²SCAN's lattice, with the valence edge raised as spin–orbit coupling raises r²SCAN's. The code is our DFT code, but for the channel's lattice and spin–orbit shift and the glass's ε∞, which are VASP's.", "check_against_measurements": {"summary": "This method failed its check, against internal photoemission from one group on 12 channels and photoemission from seven groups on silicon. Between channels, a change in the insulator's conduction edge over the channel's valence edge was 0.68 eV off (root mean square), where 0.5 was allowed and predicting no change gives 0.70. A change of insulator was 0.69 eV off for electrons, against 0.64, and 0.87 for holes, against 0.92. Without silica, both were about twice as far off as predicting no change. Against internal photoemission, the conduction edges of insulators other than silica lay 0.5 eV too low on silicon, on average, and 0.5 eV too high on germanium. Barriers for holes were 0.7 eV too high on average, and Al₂O₃'s and HfO₂'s on silicon 0.9 to 2.3 eV too high. Nine of the alloy channels weren't compared, SiGe among them. The channel's gap, which the barrier for electrons subtracts, is unchecked, as are the density, the permittivity and the bonds.", "properties": {}}, "caveats": ["The potential feels no long-range field, and it sets where the ions near the interface end up, and so the interface's dipole. Melting eight pairs again in r²SCAN moved their mean barriers by up to 0.7 eV, and the standard errors leave that out.", "A stack has a gap if r²SCAN gives it over 0.3 eV at its one k-point. The others are averaged in, and the mean is unsound if they are the majority.", "By our own rule, a cell is partly crystallised if its cations' strongest Bragg peak is over half a perfect crystal's. Glassy ones have 0.15 to 0.4 of it, and some lie between.", "The hybrid's gaps of these glasses can miss those of real films by about 2 eV either way. Silica's is 9.9 eV against a measured 8.9 (Afanas'ev and Stesmans, 2000)."], "this_stack": {"electron_barrier_ev": null, "hole_barrier_ev": null, "r2scan_gap_at_one_k_point_ev": 0.045}, "mean_of_all_stacks": {"electron_barrier_ev": null, "hole_barrier_ev": null, "percent_with_a_gap": 10.0}, "partly_crystallised": false, "strongest_bragg_peak_of_the_cations": 0.249, "mean_atom_of_the_channel_faces": {"bonds_to_insulator_anions": 2.0, "bonds_to_insulator_cations": 0.062, "bonds_along_the_face": 0.0, "share_with_under_four_bonds": 0.0}, "largest_force_left_ev_angstrom": 0.083, "quench_ps": 16.2, "structure_from_learned_potential": {"lattice_angstrom": [[10.88, 0.0, 0.0], [0.0, 10.88, 0.0], [0.0, 0.0, 34.008]], "sites_fractional": [["Si", 0.0278, 0.0269, 0.3998], ["Si", 0.25, 0.2255, 0.4056], ["Si", 0.985, 0.4896, 0.4017], ["Si", 0.2695, 0.7818, 0.3958], ["Si", 0.4834, 0.981, 0.3953], ["Si", 0.7641, 0.2941, 0.4044], ["Si", 0.4962, 0.5436, 0.4035], ["Si", 0.7213, 0.7213, 0.4044], ["Si", 0.1361, 0.3774, 0.3656], ["Si", 0.3781, 0.1281, 0.3583], ["Si", 0.1226, 0.8839, 0.3575], ["Si", 0.3746, 0.6385, 0.3567], ["Si", 0.6142, 0.3904, 0.3639], ["Si", 0.8698, 0.1347, 0.3654], ["Si", 0.6317, 0.8704, 0.3609], ["Si", 0.8693, 0.6242, 0.3612], ["Si", 0.0034, 0.2541, 0.3232], ["Si", 0.2521, 0.0041, 0.3184], ["Si", 0.9968, 0.7498, 0.321], ["Si", 0.2504, 0.5011, 0.3213], ["Si", 0.5042, 0.2562, 0.3211], ["Si", 0.7537, 0.0039, 0.3224], ["Si", 0.5056, 0.7558, 0.3184], ["Si", 0.747, 0.4997, 0.3206], ["Si", 0.125, 0.125, 0.2799], ["Si", 0.375, 0.375, 0.2799], ["Si", 0.125, 0.625, 0.2799], ["Si", 0.375, 0.875, 0.2799], ["Si", 0.625, 0.125, 0.2799], ["Si", 0.875, 0.375, 0.2799], ["Si", 0.625, 0.625, 0.2799], ["Si", 0.875, 0.875, 0.2799], ["Si", 0.0, 0.0, 0.2399], ["Si", 0.25, 0.25, 0.2399], ["Si", 0.0, 0.5, 0.2399], ["Si", 0.25, 0.75, 0.2399], ["Si", 0.5, 0.0, 0.2399], ["Si", 0.75, 0.25, 0.2399], ["Si", 0.5, 0.5, 0.2399], ["Si", 0.75, 0.75, 0.2399], ["Si", 0.125, 0.375, 0.1999], ["Si", 0.375, 0.125, 0.1999], ["Si", 0.125, 0.875, 0.1999], ["Si", 0.375, 0.625, 0.1999], ["Si", 0.625, 0.375, 0.1999], ["Si", 0.875, 0.125, 0.1999], ["Si", 0.625, 0.875, 0.1999], ["Si", 0.875, 0.625, 0.1999], ["Si", 0.0, 0.25, 0.16], ["Si", 0.25, 0.0, 0.16], ["Si", 0.0, 0.75, 0.16], ["Si", 0.25, 0.5, 0.16], ["Si", 0.5, 0.25, 0.16], ["Si", 0.75, 0.0, 0.16], ["Si", 0.5, 0.75, 0.16], ["Si", 0.75, 0.5, 0.16], ["Si", 0.125, 0.125, 0.12], ["Si", 0.375, 0.375, 0.12], ["Si", 0.125, 0.625, 0.12], ["Si", 0.375, 0.875, 0.12], ["Si", 0.625, 0.125, 0.12], ["Si", 0.875, 0.375, 0.12], ["Si", 0.625, 0.625, 0.12], ["Si", 0.875, 0.875, 0.12], ["Si", 0.0, 0.0021, 0.0782], ["Si", 0.2523, 0.2487, 0.0807], ["Si", 0.0047, 0.4965, 0.0795], ["Si", 0.2584, 0.7424, 0.0771], ["Si", 0.4973, 0.0017, 0.0804], ["Si", 0.7458, 0.2577, 0.0774], ["Si", 0.5016, 0.4978, 0.0767], ["Si", 0.7489, 0.7519, 0.0821], ["Si", 0.1401, 0.3785, 0.0394], ["Si", 0.3745, 0.1242, 0.0397], ["Si", 0.1324, 0.87, 0.0392], ["Si", 0.3859, 0.6214, 0.0326], ["Si", 0.6259, 0.3786, 0.0324], ["Si", 0.8737, 0.1383, 0.0375], ["Si", 0.6241, 0.8779, 0.0428], ["Si", 0.8755, 0.6269, 0.0441], ["Si", 0.0318, 0.2365, 0.0008], ["Si", 0.2299, 0.0178, 0.9995], ["Si", 0.9749, 0.7714, 0.0037], ["Si", 0.2795, 0.4696, 0.992], ["Si", 0.4782, 0.2526, 0.9948], ["Si", 0.7659, 0.9834, 0.003], ["Si", 0.5369, 0.7447, 0.9962], ["Si", 0.7434, 0.5421, 0.9975], ["Zn", 0.1782, 0.0404, 0.5373], ["O", 0.1492, 0.7023, 0.8884], ["O", 0.0052, 0.9633, 0.4424], ["Zn", 0.1297, 0.3152, 0.68], ["O", 0.7881, 0.6261, 0.8118], ["Zn", 0.0631, 0.8233, 0.9181], ["Zn", 0.7461, 0.4015, 0.9256], ["Zn", 0.8273, 0.0019, 0.7675], ["Zn", 0.8764, 0.0067, 0.6797], ["O", 0.2767, 0.9445, 0.499], ["Zn", 0.413, 0.9125, 0.6117], ["Zn", 0.0814, 0.7463, 0.5469], ["O", 0.43, 0.6747, 0.8902], ["O", 0.2516, 0.5232, 0.7506], ["Zn", 0.5988, 0.9528, 0.6954], ["Zn", 0.1768, 0.065, 0.6138], ["Zn", 0.9246, 0.4238, 0.5573], ["Zn", 0.7446, 0.7454, 0.733], ["O", 0.7777, 0.5802, 0.5028], ["O", 0.1311, 0.132, 0.4088], ["O", 0.5038, 0.5109, 0.8111], ["O", 0.182, 0.6761, 0.6369], ["Zn", 0.8655, 0.9077, 0.4731], ["O", 0.9475, 0.5069, 0.8866], ["Zn", 0.7139, 0.8889, 0.8517], ["Zn", 0.395, 0.4324, 0.7713], ["Zn", 0.65, 0.4582, 0.7236], ["O", 0.5468, 0.9864, 0.5825], ["O", 0.2249, 0.4325, 0.4992], ["Zn", 0.4736, 0.6842, 0.7083], ["N", 0.0118, 0.5742, 0.5674], ["Zn", 0.0958, 0.1049, 0.7324], ["Zn", 0.3675, 0.1343, 0.6808], ["Zn", 0.1318, 0.3822, 0.7686], ["Zn", 0.89, 0.1437, 0.5212], ["O", 0.7089, 0.2741, 0.4493], ["O", 0.2713, 0.9862, 0.9545], ["O", 0.6933, 0.909, 0.7437], ["Zn", 0.8462, 0.4686, 0.7897], ["O", 0.0792, 0.7099, 0.8094], ["Zn", 0.375, 0.5965, 0.8396], ["O", 0.0742, 0.4899, 0.6757], ["O", 0.8733, 0.9103, 0.8154], ["O", 0.6249, 0.4072, 0.6664], ["O", 0.8545, 0.606, 0.6514], ["O", 0.3722, 0.886, 0.4084], ["O", 0.2701, 0.0651, 0.727], ["O", 0.023, 0.2875, 0.9552], ["Zn", 0.3781, 0.0757, 0.4726], ["Zn", 0.5837, 0.6552, 0.9178], ["O", 0.7637, 0.3578, 0.8293], ["Zn", 0.9243, 0.5444, 0.7028], ["N", 0.3078, 0.2341, 0.453], ["Zn", 0.2129, 0.5953, 0.6939], ["Zn", 0.2986, 0.3211, 0.8494], ["Zn", 0.2784, 0.6064, 0.913], ["Zn", 0.9263, 0.2175, 0.6274], ["Zn", 0.0049, 0.5604, 0.9421], ["O", 0.3915, 0.5767, 0.6739], ["O", 0.6134, 0.6293, 0.7382], ["Zn", 0.6034, 0.9484, 0.5248], ["Zn", 0.6622, 0.2359, 0.6683], ["O", 0.2912, 0.15, 0.5746], ["Zn", 0.704, 0.9857, 0.606], ["O", 0.8342, 0.0965, 0.5857], ["Zn", 0.5974, 0.404, 0.8485], ["N", 0.6812, 0.0614, 0.8614], ["O", 0.6575, 0.5057, 0.8923], ["O", 0.8791, 0.3875, 0.4137], ["Zn", 0.7266, 0.2593, 0.5762], ["O", 0.1923, 0.7646, 0.7208], ["Zn", 0.2174, 0.6852, 0.7737], ["N", 0.1872, 0.5149, 0.9527], ["Zn", 0.9261, 0.2104, 0.9165], ["Zn", 0.6429, 0.1266, 0.4703], ["O", 0.3337, 0.4657, 0.5846], ["Zn", 0.6123, 0.6488, 0.7994], ["O", 0.8784, 0.8859, 0.008], ["Zn", 0.2375, 0.052, 0.8998], ["O", 0.5104, 0.349, 0.7363], ["Zn", 0.4207, 0.2805, 0.9195], ["Zn", 0.9401, 0.3585, 0.8522], ["O", 0.5459, 0.1235, 0.6931], ["O", 0.7655, 0.0236, 0.5012], ["O", 0.0177, 0.4434, 0.8083], ["O", 0.031, 0.5526, 0.4429], ["Zn", 0.0316, 0.5671, 0.625], ["O", 0.9519, 0.183, 0.8622], ["Zn", 0.825, 0.6444, 0.5558], ["Zn", 0.1788, 0.8138, 0.8447], ["O", 0.7262, 0.915, 0.6577], ["O", 0.389, 0.506, 0.4347], ["Zn", 0.5159, 0.445, 0.5631], ["O", 0.7317, 0.7572, 0.891], ["Zn", 0.7565, 0.1814, 0.8277], ["Zn", 0.2945, 0.8991, 0.7048], ["O", 0.5587, 0.2837, 0.5852], ["O", 0.8403, 0.4889, 0.9649], ["O", 0.7621, 0.1707, 0.7663], ["Zn", 0.1347, 0.8626, 0.4712], ["O", 0.2507, 0.4879, 0.8609], ["O", 0.4898, 0.0822, 0.7882], ["Zn", 0.968, 0.0145, 0.8486], ["O", 0.0629, 0.1599, 0.516], ["Zn", 0.9259, 0.9377, 0.5752], ["Zn", 0.916, 0.7427, 0.795], ["Zn", 0.0255, 0.819, 0.7125], ["Zn", 0.1219, 0.8308, 0.6251], ["O", 0.1011, 0.2182, 0.6297], ["N", 0.6086, 0.631, 0.4252], ["O", 0.4759, 0.28, 0.8654], ["Zn", 0.088, 0.5668, 0.8488], ["O", 0.5145, 0.1014, 0.5107], ["O", 0.4143, 0.7539, 0.5882], ["N", 0.3789, 0.357, 0.9723], ["O", 0.8288, 0.1784, 0.6755], ["N", 0.6548, 0.6568, 0.9745], ["Zn", 0.2122, 0.5789, 0.4649], ["O", 0.9867, 0.7932, 0.4999], ["Zn", 0.4503, 0.9808, 0.9415], ["N", 0.9646, 0.7378, 0.9544], ["Zn", 0.9111, 0.6514, 0.4714], ["Zn", 0.8812, 0.2605, 0.73], ["O", 0.1189, 0.1163, 0.9942], ["O", 0.9113, 0.7004, 0.7351], ["Zn", 0.6068, 0.6341, 0.4832], ["O", 0.5465, 0.7779, 0.5167], ["Zn", 0.3346, 0.148, 0.772], ["O", 0.4623, 0.8555, 0.7192], ["Zn", 0.5878, 0.1875, 0.7504], ["Zn", 0.6842, 0.0951, 0.917], ["Zn", 0.7132, 0.4047, 0.4935], ["O", 0.4053, 0.9899, 0.8824], ["N", 0.1011, 0.9231, 0.5765], ["O", 0.1054, 0.949, 0.878], ["Zn", 0.7337, 0.4915, 0.6291], ["O", 0.5119, 0.1578, 0.9557], ["O", 0.2461, 0.229, 0.8976], ["Zn", 0.8017, 0.6036, 0.87], ["Zn", 0.5314, 0.9099, 0.7742], ["Zn", 0.4458, 0.405, 0.6801], ["Zn", 0.3631, 0.794, 0.5239], ["O", 0.5398, 0.4548, 0.5051], ["Zn", 0.4666, 0.149, 0.5635], ["Zn", 0.4387, 0.8297, 0.8585], ["O", 0.317, 0.296, 0.663], ["O", 0.9683, 0.9833, 0.7306], ["O", 0.2845, 0.2976, 0.7935], ["Zn", 0.5116, 0.1031, 0.8492], ["O", 0.5767, 0.8135, 0.8196], ["O", 0.8211, 0.4344, 0.7341], ["O", 0.7335, 0.9691, 0.9559], ["O", 0.794, 0.8103, 0.5812], ["Zn", 0.3989, 0.381, 0.4754], ["O", 0.8029, 0.774, 0.441], ["O", 0.2304, 0.6803, 0.5201], ["O", 0.8434, 0.3619, 0.6069], ["O", 0.2113, 0.7362, 0.4374], ["Zn", 0.279, 0.3043, 0.6056], ["Zn", 0.5811, 0.7179, 0.5713], ["Zn", 0.1764, 0.3505, 0.9307], ["O", 0.3243, 0.7593, 0.8159], ["Zn", 0.196, 0.5208, 0.5483], ["Zn", 0.1669, 0.2677, 0.4891], ["O", 0.7669, 0.2369, 0.9351], ["O", 0.3048, 0.9821, 0.6495], ["O", 0.9779, 0.8699, 0.6575], ["O", 0.6562, 0.5643, 0.5818], ["Zn", 0.7873, 0.7875, 0.9444], ["N", 0.0587, 0.2717, 0.7303], ["Zn", 0.8305, 0.7735, 0.6391], ["O", 0.5289, 0.0391, 0.4365], ["O", 0.8214, 0.3097, 0.5281], ["O", 0.4862, 0.821, 0.9588], ["Zn", 0.3399, 0.6175, 0.6177]]}, "structure_after_r2scan": {"lattice_angstrom": [[10.88, 0.0, 0.0], [0.0, 10.88, 0.0], [0.0, 0.0, 34.008]], "sites_fractional": [["Si", 0.0278, 0.0207, 0.4005], ["Si", 0.2499, 0.2178, 0.4063], ["Si", 0.9847, 0.484, 0.4021], ["Si", 0.2692, 0.7761, 0.3962], ["Si", 0.4832, 0.9746, 0.3958], ["Si", 0.7643, 0.2883, 0.4044], ["Si", 0.4949, 0.5366, 0.4038], ["Si", 0.7215, 0.7155, 0.405], ["Si", 0.1363, 0.3726, 0.3658], ["Si", 0.3787, 0.1238, 0.3586], ["Si", 0.1224, 0.8791, 0.3577], ["Si", 0.3736, 0.6331, 0.3567], ["Si", 0.6138, 0.3854, 0.3641], ["Si", 0.8699, 0.1298, 0.3655], ["Si", 0.6323, 0.8661, 0.3611], ["Si", 0.8702, 0.6212, 0.3614], ["Si", 0.0023, 0.2518, 0.3236], ["Si", 0.2507, 0.0017, 0.3191], ["Si", 0.9958, 0.7476, 0.3209], ["Si", 0.2485, 0.4981, 0.3212], ["Si", 0.5029, 0.2536, 0.3211], ["Si", 0.7525, 0.0014, 0.3223], ["Si", 0.5038, 0.7531, 0.319], ["Si", 0.7458, 0.4982, 0.3212], ["Si", 0.125, 0.125, 0.2799], ["Si", 0.375, 0.375, 0.2799], ["Si", 0.125, 0.625, 0.2799], ["Si", 0.375, 0.875, 0.2799], ["Si", 0.625, 0.125, 0.2799], ["Si", 0.875, 0.375, 0.2799], ["Si", 0.625, 0.625, 0.2799], ["Si", 0.875, 0.875, 0.2799], ["Si", 0.0, 0.0, 0.2399], ["Si", 0.25, 0.25, 0.2399], ["Si", 0.0, 0.5, 0.2399], ["Si", 0.25, 0.75, 0.2399], ["Si", 0.5, 0.0, 0.2399], ["Si", 0.75, 0.25, 0.2399], ["Si", 0.5, 0.5, 0.2399], ["Si", 0.75, 0.75, 0.2399], ["Si", 0.125, 0.375, 0.1999], ["Si", 0.375, 0.125, 0.1999], ["Si", 0.125, 0.875, 0.1999], ["Si", 0.375, 0.625, 0.1999], ["Si", 0.625, 0.375, 0.1999], ["Si", 0.875, 0.125, 0.1999], ["Si", 0.625, 0.875, 0.1999], ["Si", 0.875, 0.625, 0.1999], ["Si", 0.0, 0.25, 0.16], ["Si", 0.25, 0.0, 0.16], ["Si", 0.0, 0.75, 0.16], ["Si", 0.25, 0.5, 0.16], ["Si", 0.5, 0.25, 0.16], ["Si", 0.75, 0.0, 0.16], ["Si", 0.5, 0.75, 0.16], ["Si", 0.75, 0.5, 0.16], ["Si", 0.125, 0.125, 0.12], ["Si", 0.375, 0.375, 0.12], ["Si", 0.125, 0.625, 0.12], ["Si", 0.375, 0.875, 0.12], ["Si", 0.625, 0.125, 0.12], ["Si", 0.875, 0.375, 0.12], ["Si", 0.625, 0.625, 0.12], ["Si", 0.875, 0.875, 0.12], ["Si", 0.9994, 0.0013, 0.0787], ["Si", 0.2511, 0.2484, 0.0808], ["Si", 0.0041, 0.4964, 0.0799], ["Si", 0.2584, 0.7414, 0.0776], ["Si", 0.497, 0.0012, 0.0807], ["Si", 0.7445, 0.2578, 0.0779], ["Si", 0.5003, 0.4971, 0.0767], ["Si", 0.7485, 0.7521, 0.0824], ["Si", 0.1359, 0.3764, 0.0395], ["Si", 0.3711, 0.1203, 0.0401], ["Si", 0.1301, 0.8669, 0.0401], ["Si", 0.3822, 0.6195, 0.0324], ["Si", 0.6232, 0.3755, 0.0324], ["Si", 0.8705, 0.136, 0.0385], ["Si", 0.6216, 0.8758, 0.0429], ["Si", 0.8728, 0.6244, 0.0445], ["Si", 0.0268, 0.2328, 0.002], ["Si", 0.225, 0.0146, 0.0006], ["Si", 0.9726, 0.7687, 0.0046], ["Si", 0.2747, 0.4651, 0.9927], ["Si", 0.4734, 0.2479, 0.9956], ["Si", 0.7652, 0.9801, 0.004], ["Si", 0.5336, 0.742, 0.9972], ["Si", 0.7399, 0.5385, 0.9987], ["Zn", 0.178, 0.0266, 0.5384], ["O", 0.142, 0.6956, 0.8886], ["O", 0.006, 0.9551, 0.4427], ["Zn", 0.1267, 0.3015, 0.6809], ["O", 0.781, 0.6163, 0.8132], ["Zn", 0.0559, 0.8162, 0.9183], ["Zn", 0.7367, 0.396, 0.9272], ["Zn", 0.8212, 0.9907, 0.7689], ["Zn", 0.8698, 0.9922, 0.6808], ["O", 0.2772, 0.9327, 0.4997], ["Zn", 0.409, 0.9003, 0.612], ["Zn", 0.079, 0.7329, 0.5479], ["O", 0.4219, 0.6691, 0.891], ["O", 0.2453, 0.5128, 0.7517], ["Zn", 0.5938, 0.9397, 0.6964], ["Zn", 0.1731, 0.052, 0.6147], ["Zn", 0.9232, 0.4104, 0.5579], ["Zn", 0.7388, 0.7332, 0.7329], ["O", 0.7752, 0.5688, 0.5029], ["O", 0.1298, 0.1268, 0.4094], ["O", 0.4954, 0.5036, 0.8118], ["O", 0.1766, 0.6614, 0.6372], ["Zn", 0.8666, 0.8986, 0.4739], ["O", 0.9415, 0.4992, 0.8875], ["Zn", 0.7062, 0.8804, 0.8534], ["Zn", 0.3886, 0.4215, 0.772], ["Zn", 0.6449, 0.446, 0.7243], ["O", 0.5445, 0.9708, 0.5825], ["O", 0.2222, 0.4207, 0.4991], ["Zn", 0.4674, 0.6723, 0.7088], ["N", 0.009, 0.5616, 0.5682], ["Zn", 0.09, 0.0919, 0.7333], ["Zn", 0.3636, 0.1205, 0.6814], ["Zn", 0.1253, 0.3717, 0.7696], ["Zn", 0.8896, 0.1314, 0.5219], ["O", 0.7086, 0.2651, 0.4489], ["O", 0.2642, 0.9797, 0.9555], ["O", 0.6885, 0.8963, 0.7449], ["Zn", 0.839, 0.459, 0.7907], ["O", 0.0724, 0.6993, 0.8098], ["Zn", 0.368, 0.5916, 0.8402], ["O", 0.0694, 0.4759, 0.6768], ["O", 0.8662, 0.9005, 0.8173], ["O", 0.6214, 0.3931, 0.6673], ["O", 0.8491, 0.5921, 0.6524], ["O", 0.3723, 0.8795, 0.4085], ["O", 0.2646, 0.0526, 0.728], ["O", 0.013, 0.2818, 0.9563], ["Zn", 0.3778, 0.065, 0.4733], ["Zn", 0.5763, 0.6518, 0.9189], ["O", 0.7544, 0.3489, 0.8304], ["Zn", 0.9192, 0.5308, 0.7038], ["N", 0.3084, 0.2239, 0.4534], ["Zn", 0.2084, 0.5819, 0.6944], ["Zn", 0.2911, 0.3136, 0.8501], ["Zn", 0.2705, 0.5989, 0.9134], ["Zn", 0.9226, 0.2054, 0.6279], ["Zn", 0.9989, 0.5548, 0.9436], ["O", 0.3874, 0.5636, 0.6744], ["O", 0.6076, 0.6177, 0.7389], ["Zn", 0.6011, 0.936, 0.5245], ["Zn", 0.6588, 0.2214, 0.6684], ["O", 0.2904, 0.1353, 0.5757], ["Zn", 0.7019, 0.97, 0.6062], ["O", 0.832, 0.083, 0.5862], ["Zn", 0.5887, 0.3981, 0.8498], ["N", 0.6737, 0.0529, 0.8635], ["O", 0.6477, 0.4996, 0.8937], ["O", 0.8775, 0.3834, 0.4138], ["Zn", 0.7251, 0.245, 0.5758], ["O", 0.1866, 0.7518, 0.721], ["Zn", 0.2107, 0.6757, 0.7741], ["N", 0.181, 0.508, 0.9533], ["Zn", 0.914, 0.2006, 0.9187], ["Zn", 0.6428, 0.1182, 0.4708], ["O", 0.3303, 0.451, 0.5847], ["Zn", 0.6059, 0.6398, 0.8001], ["O", 0.8809, 0.8866, 0.0088], ["Zn", 0.2295, 0.0461, 0.9009], ["O", 0.5048, 0.3378, 0.7374], ["Zn", 0.4107, 0.2776, 0.9206], ["Zn", 0.9305, 0.3496, 0.8536], ["O", 0.5422, 0.1114, 0.6943], ["O", 0.7639, 0.0128, 0.5014], ["O", 0.01, 0.4313, 0.8093], ["O", 0.0304, 0.5447, 0.4436], ["Zn", 0.0262, 0.5531, 0.626], ["O", 0.9447, 0.1752, 0.8647], ["Zn", 0.8204, 0.6298, 0.5566], ["Zn", 0.1694, 0.8065, 0.8448], ["O", 0.7201, 0.9003, 0.6584], ["O", 0.3893, 0.4982, 0.4353], ["Zn", 0.5129, 0.4308, 0.5632], ["O", 0.7263, 0.7499, 0.8928], ["Zn", 0.7455, 0.1729, 0.8293], ["Zn", 0.2892, 0.8868, 0.7056], ["O", 0.5577, 0.2706, 0.5856], ["O", 0.8341, 0.4842, 0.9654], ["O", 0.757, 0.1594, 0.7679], ["Zn", 0.1345, 0.8518, 0.4722], ["O", 0.2443, 0.4812, 0.8611], ["O", 0.4843, 0.0722, 0.7893], ["Zn", 0.9565, 0.0075, 0.8507], ["O", 0.0626, 0.1463, 0.5168], ["Zn", 0.9244, 0.925, 0.5756], ["Zn", 0.9087, 0.733, 0.7963], ["Zn", 0.0192, 0.806, 0.7135], ["Zn", 0.1188, 0.8182, 0.6263], ["O", 0.0982, 0.2066, 0.6299], ["N", 0.6085, 0.6239, 0.4244], ["O", 0.4684, 0.2731, 0.8666], ["Zn", 0.0803, 0.5572, 0.8496], ["O", 0.515, 0.0911, 0.5111], ["O", 0.4095, 0.741, 0.5885], ["N", 0.3746, 0.3526, 0.9737], ["O", 0.8254, 0.1646, 0.6761], ["N", 0.6514, 0.6539, 0.9761], ["Zn", 0.2115, 0.5693, 0.4654], ["O", 0.9864, 0.7832, 0.5004], ["Zn", 0.442, 0.9758, 0.9427], ["N", 0.96, 0.7328, 0.9556], ["Zn", 0.9093, 0.6418, 0.4723], ["Zn", 0.8763, 0.248, 0.7312], ["O", 0.1153, 0.114, 0.9944], ["O", 0.9052, 0.6874, 0.7363], ["Zn", 0.6051, 0.6235, 0.4831], ["O", 0.5441, 0.765, 0.5169], ["Zn", 0.3295, 0.1372, 0.7724], ["O", 0.457, 0.8431, 0.7206], ["Zn", 0.5832, 0.1765, 0.7513], ["Zn", 0.6725, 0.0901, 0.9191], ["Zn", 0.7123, 0.394, 0.4939], ["O", 0.397, 0.9834, 0.8833], ["N", 0.0998, 0.9088, 0.5772], ["O", 0.0984, 0.9425, 0.8783], ["Zn", 0.7285, 0.4774, 0.6297], ["O", 0.5042, 0.1525, 0.9563], ["O", 0.2382, 0.2234, 0.8986], ["Zn", 0.7941, 0.5957, 0.8718], ["Zn", 0.5254, 0.8995, 0.7751], ["Zn", 0.4423, 0.3915, 0.6802], ["Zn", 0.3608, 0.7808, 0.5247], ["O", 0.5386, 0.4429, 0.5051], ["Zn", 0.4659, 0.1348, 0.5643], ["Zn", 0.4312, 0.8241, 0.8593], ["O", 0.3129, 0.2824, 0.6637], ["O", 0.9622, 0.9705, 0.7319], ["O", 0.2778, 0.2861, 0.7944], ["Zn", 0.5037, 0.0966, 0.8506], ["O", 0.5699, 0.8039, 0.821], ["O", 0.8158, 0.4216, 0.7353], ["O", 0.7329, 0.9655, 0.9569], ["O", 0.7926, 0.7974, 0.5817], ["Zn", 0.397, 0.3711, 0.4759], ["O", 0.802, 0.7657, 0.442], ["O", 0.2275, 0.6679, 0.5199], ["O", 0.8396, 0.3492, 0.6069], ["O", 0.2118, 0.7277, 0.4375], ["Zn", 0.2736, 0.2906, 0.6061], ["Zn", 0.5759, 0.7053, 0.5716], ["Zn", 0.1652, 0.3442, 0.9312], ["O", 0.3167, 0.7548, 0.8161], ["Zn", 0.1934, 0.508, 0.5484], ["Zn", 0.1661, 0.2545, 0.4897], ["O", 0.7561, 0.2316, 0.937], ["O", 0.3015, 0.9683, 0.6504], ["O", 0.9732, 0.8564, 0.6585], ["O", 0.653, 0.5528, 0.5822], ["Zn", 0.7805, 0.779, 0.9468], ["N", 0.0539, 0.2597, 0.7313], ["Zn", 0.8253, 0.7596, 0.6398], ["O", 0.5296, 0.0297, 0.4372], ["O", 0.8206, 0.2976, 0.528], ["O", 0.4829, 0.8164, 0.9592], ["Zn", 0.335, 0.6032, 0.618]]}, "definitions": "The barrier for holes is the channel's valence edge less the insulator's, and that for electrons is the insulator's conduction edge less the channel's. By our own rule, the glass's valence edge passes over one filled level for every 20 anions, which in oxides usually puts it 0.2 to 0.7 eV under the highest, and with nitrogen can put it further. Its conduction edge passes over up to as many empty levels that are spread over fewer than ten atoms.", "notes_on_the_results": {"why_null": "Most of this design's stacks have no gap, so charge can cross their interfaces and pin the line-up. The mean barriers are left null, as are those of each stack with no gap."}, "run_times": ["r²SCAN and HSE06 on the channel's crystal in our DFT code (8 atoms): 26 s on 16 vCPUs (Intel Xeon).", "melt, quench and vibrations of the glass with PET-MAD, 6 runs (144 atoms): 1,784 to 2,940 s each on 4 vCPUs (AMD EPYC, Intel Xeon).", "r²SCAN relaxation of the glass in our DFT code, 6 runs (144 atoms): 286 to 1,308 s each on 16 vCPUs (AMD EPYC, Intel Xeon).", "levels of the glass in our DFT code, once with HSE06 and twice with dielectric-dependent PBE0, 6 runs (144 atoms): 701 to 1,025 s each on 16 vCPUs (AMD EPYC, Intel Xeon).", "melt and quench of the insulator on the channel with PET-MAD, 10 runs (263 atoms): 603 to 1,566 s each on 16 vCPUs (AMD EPYC, Intel Xeon).", "r²SCAN relaxation of the stack in our DFT code, 10 runs (263 atoms): 178 to 522 s each on 16 vCPUs (AMD EPYC, Intel Xeon)."]}